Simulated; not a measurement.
{"formula": "SrLa2PtO5", "space_group": "P4/mbm", "property": "dielectric response", "method": {"name": "r²SCAN perturbation theory, at 0 K", "program": "dft", "known_error": "In our tests against measurements, in r²SCAN, electronic permittivities over 5, in transition metals' compounds, were typically 16% too high (12 crystals)."}, "notes": ["The indices and the reflectance, at normal incidence, hold well below the gap and above the vibrations, and the polarisability is by Clausius and Mossotti's relation. A single permittivity is a mean over directions, and the single index and the reflectance follow from the mean electronic permittivity. The principal indices are listed lowest first, and the birefringence is their spread.", "Tensors have x along a and y in the plane of a and b, and a Born tensor is that of the atom at its site's listed position, with a row for each direction of the field. An element's sites are numbered in the structure's order.", "The listed frequencies are harmonic, at Γ and transverse, with each degenerate set given once, and a negative one is imaginary. Stability away from Γ wasn't calculated.", "The values leave out spin–orbit coupling.", "The remaining notes are on the crystal's structure and ground state.", "In our tests on compounds of Rh, Ir, Pd, Pt or Au with oxygen or a halogen, the gap in r²SCAN was typically 30 to 50% narrower than HSE06's, which may itself be too wide.", "With spin–orbit coupling a gap in r²SCAN is usually too narrow, so it needn't be nearer the real one than the gap without."], "structure": {"cell": {"a": 6.852, "c": 5.877}, "sites": [["Sr", "2a", 0, 0, 0], ["La", "4h", 0.1739, 0.6739, 0.5], ["Pt", "2d", 0, 0.5, 0], ["O", "2b", 0, 0, 0.5], ["O", "8k", 0.3545, 0.8545, 0.242]], "relaxed_in": "r²SCAN", "starting_structure": "a calculated one from the Alexandria database"}, "values": {"static_permittivity": null, "electronic_permittivity": 5.16, "ionic_permittivity": null, "refractive_index": 2.27, "principal_refractive_indices": [2.247, 2.247, 2.321], "birefringence": 0.073, "reflectance_below_the_gap": 0.151, "electronic_polarisability_Å3_per_formula_unit": 19.1, "static_permittivity_tensor": null, "electronic_permittivity_tensor": [[5.05, 0, 0], [0, 5.05, 0], [0, 0, 5.39]], "born_charges_e": [{"site": "Sr", "mean": 2.72, "tensor": [[2.83, -0.06, 0], [0.06, 2.83, 0], [0, 0, 2.51]]}, {"site": "La", "mean": 4.46, "tensor": [[4.47, 0.53, 0], [0.53, 4.47, 0], [0, 0, 4.45]]}, {"site": "Pt", "mean": 0.76, "tensor": [[0.19, -1.44, 0], [-1.44, 0.19, 0], [0, 0, 1.9]]}, {"site": "O1", "mean": -2.76, "tensor": [[-3.19, 0.4, 0], [-0.4, -3.19, 0], [0, 0, -1.9]]}, {"site": "O2", "mean": -2.41, "tensor": [[-2.19, -0.57, 0.57], [-0.57, -2.19, 0.57], [0.82, 0.82, -2.85]]}], "infrared_active_frequencies_cm-1": [-39, 43, 62, 97, 129, 166, 179, 205, 237, 310, 311, 336, 400, 579, 638], "permittivity_that_each_adds": null, "other_optical_frequencies_cm-1": [-58, 65, 74, 106, 113, 133, 154, 157, 159, 176, 194, 232, 237, 262, 295, 325, 334, 341, 573, 656, 703, 714], "highest_polar_longitudinal_frequency_cm-1": 694}, "ground_state": {"method": "r²SCAN", "program": "dft", "energy_above_hull_meV_per_atom": 41, "magnetic_order": "none"}, "notes_on_the_results": {"notes": ["The static permittivity is too unsure to count as a result. A vibration at Γ is imaginary, at 58i cm⁻¹, so in r²SCAN the crystal would distort, unless zero-point motion or heat holds it. The ions' response holds only at a minimum. Moving the atoms along the vibration at 58i cm⁻¹ would lower the space group to P42_12. From the electrons and the real vibrations alone, the static permittivity would be 66.9 in the plane of a and b and 12.0 along c, with a mean of 48.6. That leaves out a polar vibration that came out imaginary or at zero, so a real crystal's value may be far higher for a field along that vibration's dipole.", "The lowest optical vibration's kinetic energy is 67% O and 33% Sr, and the highest one's 99% O.", "By site, the lowest vibration's kinetic energy is 48% O1, 33% Sr and 19% O2.", "The structure's symmetry forbids piezoelectricity."]}, "run_times": {"this_property": ["r²SCAN DFPT Γ-point phonons, permittivity and Born charges with their ground state (18 atoms, 36 k-points, further k-points of its own for the field's response): 37 s on 16 vCPUs (AMD EPYC)."]}}